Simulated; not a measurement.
{"material": "amorphous In₈₀Hf₂₀ oxide", "nominal_atomic_percent": {"Hf": 7.69, "In": 30.77, "O": 61.54}, "how_its_cells_were_made": "The learned potential PET-MAD-S 1.6 cooled 6 melts of about 98 atoms (starting temperature 3300 to 4400 K) at 74 to 290 K/ps, with its pressure corrected to DFT's, to 45% of their starting temperature, and then to 300 K in a few ps. VASP, in r²SCAN+rVV10 without spin, then relaxed each glass's atoms and volume at 0 K. Springs kept the hot anions from pairing. So fast a quench leaves more disorder than a real glass has, and the composition may really crystallise or unmix.", "cell": "Number 1 of 6. One cell's values scatter about the glass's.", "atoms_in_the_cell": {"Hf": 8, "In": 30, "O": 61}, "structure": {"method": "A learned potential's quench, last relaxed in r²SCAN+rVV10 by our DFT code.", "cubic_cell_side_angstrom": 10.99, "positions_angstrom": {"Hf": [[6.33, 7.63, 1.56], [8.99, 0.28, 8.47], [8.12, 0.04, 0.77], [10.72, 0.02, 5.17], [5.27, 10.67, 1.81], [3.24, 4.27, 5.48], [3.47, 1.2, 6.97], [3.35, 3.0, 1.52]], "In": [[1.26, 7.18, 5.5], [10.81, 1.41, 2.2], [6.58, 6.01, 5.13], [6.0, 2.93, 3.07], [5.83, 5.09, 10.58], [4.69, 8.91, 4.88], [9.02, 3.44, 4.88], [10.65, 9.56, 10.63], [3.16, 4.36, 8.8], [3.73, 6.1, 2.68], [3.63, 9.41, 10.23], [9.14, 8.13, 3.49], [8.84, 4.79, 2.1], [3.04, 0.56, 4.03], [1.67, 9.15, 2.34], [8.96, 6.41, 10.45], [9.17, 8.28, 6.73], [0.44, 2.31, 7.49], [1.96, 0.99, 10.41], [9.4, 5.25, 7.4], [4.08, 7.3, 7.63], [8.39, 3.13, 9.98], [7.55, 0.36, 4.28], [0.97, 6.76, 8.85], [1.56, 9.78, 7.52], [6.53, 3.05, 7.08], [0.72, 5.86, 2.61], [0.39, 3.99, 10.99], [7.02, 8.56, 9.01], [5.22, 1.85, 10.1]], "O": [[9.0, 1.22, 10.36], [8.21, 6.97, 2.11], [10.2, 4.8, 3.69], [1.59, 5.15, 9.8], [7.97, 9.82, 7.49], [10.49, 3.75, 6.4], [1.98, 4.43, 1.59], [10.05, 10.52, 1.48], [4.37, 1.46, 2.64], [2.21, 7.23, 1.87], [10.87, 6.74, 7.04], [0.03, 9.18, 6.13], [8.35, 7.01, 8.25], [7.82, 4.71, 0.28], [3.31, 2.88, 10.35], [9.8, 1.59, 4.06], [7.04, 2.19, 5.08], [4.6, 5.78, 9.05], [1.04, 10.94, 3.55], [10.42, 5.71, 0.94], [5.34, 3.25, 0.95], [9.75, 4.65, 9.36], [7.23, 1.19, 2.33], [1.64, 9.85, 0.29], [4.08, 10.79, 5.76], [4.84, 8.9, 0.91], [3.22, 2.3, 5.12], [2.8, 8.46, 6.05], [5.02, 8.85, 8.79], [2.21, 5.7, 4.33], [9.05, 9.95, 4.52], [1.71, 1.74, 1.42], [3.87, 0.36, 0.18], [6.99, 7.19, 10.63], [0.23, 7.84, 3.59], [6.32, 0.34, 10.96], [6.37, 3.53, 9.3], [5.12, 4.47, 5.98], [7.19, 9.51, 1.75], [8.13, 2.08, 8.1], [2.5, 3.1, 7.29], [5.42, 7.2, 3.53], [0.59, 2.32, 9.57], [10.93, 10.53, 8.81], [7.34, 4.45, 3.57], [10.54, 7.66, 10.0], [9.91, 3.01, 1.21], [4.1, 4.09, 3.32], [9.91, 0.89, 6.75], [3.53, 9.77, 3.05], [5.09, 1.74, 7.93], [5.6, 7.55, 6.23], [8.41, 7.16, 5.17], [8.5, 9.74, 10.11], [2.66, 5.75, 7.0], [1.42, 0.65, 6.32], [5.07, 6.1, 1.15], [7.79, 4.6, 6.32], [2.37, 8.27, 8.81], [5.89, 10.25, 3.81], [2.82, 0.12, 8.62]]}}, "density": {"method": "The volume that VASP's r²SCAN+rVV10 gave after the learned potential's quench.", "known_error": "It was 4% from the measured density (root mean square) in 45 oxide glasses and dense films.", "g_per_cm3": 7.32}, "thermal_conductivity": {"method": "Calculated by the harmonic theory of Allen and Feldman, in r²SCAN+rVV10 without spin, by our plane-wave PAW DFT code. That relaxed the cell's atoms again at its volume, to 0.003 eV/Å, and found its force constants by perturbation theory, at 500 eV and Γ. They were interpolated to 4×4×4 wavevectors, with the long-ranged forces of the Born charges. A mode's diffusivity sums its couplings to the others by the heat flux, and we gave that sum's delta function a Gaussian's standard deviation of 0.99 meV, which is four spacings of the lower half of the modes. The modes have Bose–Einstein statistics, and the structure is frozen at every temperature. Anharmonicity, the long free paths of sound waves, any electrons' heat and a film's interfaces are left out.", "known_error": "It usually reads low, and it failed its check on films. For about 55 bulk oxide glasses at room temperature, it gave a median 0.8 of the measured value, and 0.65 to 1.1 for eight in ten. About a quarter of those were measured as diffusivities, which we multiplied by our own heat capacities. For 19 oxide and nitride films the median was 0.8 too, but that range was 0.5 to 1.6, and it predicted the changes between one laboratory's films no better than assuming none. In–Zn and In–Ga–Zn oxides read 0.45 to 0.75, and no oxide of Hf or Zr could be checked. Other temperatures are nearly unchecked, and the cold values can be much lower still, as Si₃N₄'s was at 100 K.", "at_300_k_w_per_m_k": 0.772, "along_x_y_and_z_at_300_k_w_per_m_k": [0.764, 0.786, 0.767], "by_temperature_w_per_m_k": {"100 K": 0.435, "150 K": 0.571, "200 K": 0.664, "250 K": 0.729, "300 K": 0.772, "400 K": 0.825, "500 K": 0.854, "600 K": 0.87}}, "dielectric_response": {"method": "Perturbation theory in r²SCAN+rVV10 by our DFT code, on a shifted 2×2×2 mesh, with the ions' part from the harmonic modes at Γ. One soft mode can dominate that part in a cell.", "known_error": "These weren't themselves checked against measurements. In 356 oxide cells both constants were a median 2% above those of a method in VASP, whose static constant erred by about 25% against measured oxides. That one was 1.6 to 1.8 times too high for five of nine films with much La or Zr, and only 0.4 to 0.6 of the four highest measured constants, those of Nb₂O₅, SrTa₂O₆, LaLuO₃ and a bismuth borate.", "electronic_dielectric_constant": 4.37, "static_dielectric_constant": 16.4, "mean_born_charges_e": {"Hf": 4.82, "In": 3.3, "O": -2.25}}, "notes_on_the_results": {"remarks": ["2 of the 6 melts showed Bragg peaks at first, and ended amorphous only when cooled again, faster."]}, "run_times": ["r²SCAN+rVV10 relaxation, perturbation theory with a field and Allen–Feldman sums in our DFT code (99 atoms): 684 s on 16 vCPUs (AMD EPYC)."]}